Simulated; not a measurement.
{"formula": "LiSiB", "space_group": "F-43m", "property": "band gap", "method": {"name": "HSE06, without phonons or spin–orbit coupling, but for the values that name the coupling", "program": "dft", "known_error": "In our tests on 27 semiconductors to which it gave under 1 eV, HSE06 missed the measured gap by 0.2 eV on average."}, "values": {"band_gap_eV": 0.68, "gap_type": "indirect", "valence_top_at": "Γ", "conduction_bottom_at": "X", "least_direct_gap_eV": 3.13, "least_direct_gap_at": "Γ", "band_gap_with_spin_orbit_eV": 0.68}, "structure": {"cell": {"a": 4.993}, "sites": [["Li", "4a", 0, 0, 0], ["Si", "4b", 0.5, 0.5, 0.5], ["B", "4c", 0.25, 0.25, 0.25]], "relaxed_in": "r²SCAN", "starting_structure": "a calculated one from the Materials Project"}, "ground_state": {"method": "r²SCAN", "program": "dft", "energy_above_hull_meV_per_atom": 38, "band_gap_eV": 0.34, "magnetic_order": "none"}, "notes_on_the_results": {"notes": ["Spin–orbit coupling doesn't change the gap in r²SCAN on this structure, and so is taken not to change HSE06's."]}, "run_times": {"this_property": ["HSE06 single point with band energies (3 atoms, 8×8×8 k-mesh, bands at 2 k-points): 5 s on 16 vCPUs (AMD EPYC).", "r²SCAN+SOC single point with band energies (3 atoms, 8×8×8 k-mesh, with a search for the band edges over many further k-points): 10 s on 4 vCPUs (Intel Xeon).", "Together these used 2.0 vCPU-minutes.", "Of these, the runs added for a study of the band edges with spin–orbit coupling (methods run: r²SCAN+SOC) used 40 vCPU-seconds.", "A calculation may also rest on runs that weren't added for it."]}}